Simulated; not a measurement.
{"formula": "Sr2Bi2O7", "space_group": "Imma", "property": "point defect", "of": {"defect": "Sr on Bi's site", "site": ["Bi", "4d", 0.25, 0.25, 0.75]}, "method": {"name": "HSE06 supercell at one k-point, with the atoms held where r²SCAN left them after a search in PBEsol, and corrected for its size", "program": "VASP 6.6.1, with our DFT code for the band gap and the permittivities, and pydefect 0.10.1 for the correction"}, "notes": ["This Sr has no valence electron left to give once the defect's charge is −3, so at −1 the further holes are on the host's atoms. Only the nearest neighbours are listed, so longer bonds may be left out."], "caution": "Some of these results are doubtful; see the notes after them.", "structure": {"cell": {"a": 7.814, "b": 10.811, "c": 7.892}, "sites": [["Sr", "4a", 0, 0, 0], ["Sr", "4c", 0.25, 0.25, 0.25], ["Bi", "4b", 0, 0, 0.5], ["Bi", "4d", 0.25, 0.25, 0.75], ["O", "4e", 0, 0.25, 0.8526], ["O", "8h", 0, 0.0949, 0.2747], ["O", "16j", 0.2115, 0.1185, 0.5599]], "relaxed_in": "r²SCAN", "starting_structure": "a guess, made by putting other elements into another crystal's structure, and relaxing or resizing it with learned potentials"}, "values": {"host_band_gap_eV": 1.67, "stable_charges": [0, -1, -3], "transition_levels": [{"charges": "0/-1", "above_valence_band_eV": 1.58, "below_conduction_band_eV": 0.09}, {"charges": "-1/-3", "above_valence_band_eV": 1.6, "below_conduction_band_eV": 0.07}]}, "ground_state": {"method": "r²SCAN", "program": "our DFT code", "energy_above_hull_meV_per_atom": 0, "magnetic_order": "none"}, "notes_on_the_results": {"notes": ["Charges from +1 to −3 were calculated, in a supercell of 88 atoms whose images lie 11.1 Å apart. There, at one mean-value k-point, away from Γ, VASP relaxed 24 defect structures with PBEsol, and then, with r²SCAN, the best at each charge that the defect held. A relaxation stops, often at its first step in the second functional, once it is predicted to gain under 4 meV more in the first or 8 meV in the second, and that gain is counted. One that runs out of steps may have up to 50 meV left. The size correction (after Kumagai and Oba) uses a static permittivity of 15 to 24 by axis. Of two sites it is on the one that is lowest at a charge of −3, by 0.11 eV in PBEsol. Its other charges were started only there, and on another site its levels may differ.", "VASP then ran HSE06 on six of the defect's structures and on the perfect cell, with the atoms held. Those are the states that were stable in r²SCAN or might become so, and the hybrid hasn't tested any other charge. The valence-band top is the perfect cell's highest level, moved by r²SCAN's step from its k-point to the true top, and the gap of 1.7 eV is HSE06's by our DFT code. These values leave out spin–orbit coupling, which widens the ground state's gap by 0.04 eV.", "As the Fermi level rises through the gap, the defect's charge goes from 0 to −1, then −3. (0/−1) lies 1.58 eV above the valence-band top and 0.09 eV below the conduction-band bottom. (−1/−3) lies 1.60 eV above the valence-band top and 0.07 eV below the conduction-band bottom. It takes more than one electron at once (negative U), and there the charge −2 lies 0.22 eV higher. No positive state was found to be stable in the gap (though the crossing (+1/0) lies only 0.29 eV inside the valence band).", "Counting from the valence-band top, the study from r²SCAN's energies, in the same gap, has (0/−1) at 1.50 eV; (−1/−3) at 1.56 eV.", "At a charge of −3, it has 6 O at 2.34 to 2.39 Å, where Bi had 6 O at 2.09 to 2.11 Å. At a charge of −1, it has 6 O at 2.29 to 2.41 Å, where Bi had 6 O at 2.09 to 2.11 Å, and lies 0.3 Å off the site, and one O atom has moved 1.6 Å off its site, and two O have formed a bond of 1.48 Å. At a charge of 0, with one unpaired electron and 92% of the atoms' spin on two O, it has 6 O at 2.26 to 2.47 Å, where Bi had 6 O at 2.09 to 2.11 Å, and lies 0.4 Å off the site, and one O atom has moved 1.7 Å off its site, and two O have formed a bond of 1.36 Å.", "At a charge of +1, HSE06 leaves a force of 2.6 eV/Å, net of any in the perfect cell, on an atom of a localised state that misses being stable by 0.29 eV, so that state might gain up to some tenths of an eV by relaxing.", "That near the conduction-band bottom, and at so high a charge, (−1/−3) may not lie in the gap at all, given the error of the correction for the cell's size.", "The remaining notes are on the crystal's structure and ground state.", "At its size, the gap in r²SCAN is typically 20 to 40% too narrow, by our tests, and can be under half the real one."], "on_the_method": {"known_error": "This sort of defect wasn't checked systematically, but donors' levels deeper than 0.1 eV were 0.3 eV from measured ones on average, and anion vacancies' 0.5 eV."}}, "run_times": {"this_property": ["Our DFT code, r²SCAN single point (22 atoms, 3×3×3 k-mesh): 12 s on 4 vCPUs (AMD EPYC).", "Our DFT code, HSE06 single point with band energies (22 atoms, 48 k-points, bands at 3 k-points): 16 min on 16 vCPUs (AMD EPYC).", "Our DFT code, r²SCAN single point with band energies (22 atoms, 4×4×4 k-mesh, bands at 4 k-points): 23 s on 4 vCPUs (AMD EPYC).", "Our DFT code, r²SCAN DFPT Γ-point phonons, permittivity and Born charges with their ground state (22 atoms, 4×4×4 k-mesh, further k-points of its own for the field's response): 2.1 min on 16 vCPUs (AMD EPYC).", "pydefect, finite-size charge corrections, 40 runs: 2 to 4 s each on 4 vCPUs (AMD EPYC), summing to 2.0 min.", "Its runs, timed or not, include those on the perfect crystal, and the semilocal search for the defect's structures."]}}